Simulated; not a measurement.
{"formula": "Nd2ZrSe5", "space_group": "Pnma", "property": "band gap", "method": {"name": "HSE06, without phonons or spin–orbit coupling", "program": "our DFT code", "known_error": "In our tests on six semiconductors with 4f electrons in the core, HSE06's gap was narrower than the measured one, mostly an edge of absorption, by 0.35 eV on average and by up to 0.6."}, "notes": ["Real 4f levels can lie within the gap, and absorb light below it.", "The remaining notes are on the crystal's structure and ground state.", "Nd is calculated as trivalent, with its 4f electrons held in the core, so their moment and levels are left out. Its PAW file is pslibrary's, regenerated with an added f projector that was set by agreement with VASP."], "values": {"band_gap_eV": 1.4, "gap_type": "direct", "valence_top_at": "Γ", "conduction_bottom_at": "Γ", "least_direct_gap_eV": 1.4}, "structure": {"cell": {"a": 12.259, "b": 8.311, "c": 7.743}, "sites": [["Nd", "8d", 0.1777, 0.0028, 0.0303], ["Zr", "4c", 0.4931, 0.25, 0.0775], ["Se", "4c", 0.2066, 0.25, 0.3176], ["Se", "4c", 0.3183, 0.25, 0.8382], ["Se", "4c", 0.4957, 0.25, 0.4455], ["Se", "8d", 0.0882, 0.0367, 0.6633]], "relaxed_in": "r²SCAN", "starting_structure": "a calculated one from the Materials Project"}, "ground_state": {"method": "r²SCAN", "program": "our DFT code", "energy_above_hull_meV_per_atom": 0, "band_gap_eV": 1.05, "magnetic_order_without_4f_moments": "none"}, "run_times": {"this_property": ["Our DFT code, HSE06 single point with band energies (32 atoms, 18 k-points, bands at 2 k-points): 1.8 h on 32 vCPUs (Intel Xeon)."]}}